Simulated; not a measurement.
{"formula": "Cs4KPu3O12", "space_group": "Immm", "property": "band gap", "method": {"name": "HSE06, without phonons or spin–orbit coupling", "program": "dft", "known_error": "We have no test on such magnets, and in our tests on four magnetic dioxides of actinides HSE06 missed the measured gap by 0.3 eV on average."}, "notes": ["The least direct gap is taken within one spin.", "HSE06 with spin–orbit coupling isn't set up here for magnets.", "Spin–orbit coupling, which is left out, splits a partly filled f shell, and may change this gap markedly.", "Coordinates of k are in the reciprocal axes of the conventional cell.", "The remaining notes are on the crystal's structure and ground state.", "A partly filled 5f shell has several states in r²SCAN, and a calculation can end in one that is up to 0.1 eV per atom above the lowest, with another gap and another ranking of the magnetic orders. An order of the 5f electrons can distort a crystal far more here than it really does: in our tests it strained a cubic one by 3.5%.", "r²SCAN puts the filled 5f levels of plutonium too high and the empty ones too low, so the real gap may be much wider than r²SCAN's, as it was by 1.5 to 2 eV in our tests of three dioxides.", "The ground state's two gaps alone don't show whether spin–orbit coupling has inverted the bands.", "r²SCAN can choose the wrong magnetic order, or give one to a crystal that really has none."], "caution": "The crystal's structure or ground state is in some doubt; see the notes after the results.", "structure": {"cell": {"a": 8.898, "b": 8.91, "c": 8.986}, "sites": [["Cs", "8k", 0.25, 0.25, 0.25], ["K", "2a", 0, 0, 0], ["Pu", "2b", 0, 0.5, 0.5], ["Pu", "2c", 0.5, 0.5, 0], ["Pu", "2d", 0.5, 0, 0.5], ["O", "4e", 0.295, 0, 0], ["O", "4f", 0.2533, 0.5, 0], ["O", "4g", 0, 0.2937, 0], ["O", "4h", 0, 0.2626, 0.5], ["O", "4i", 0, 0, 0.297], ["O", "4j", 0.5, 0, 0.2739]], "relaxed_in": "r²SCAN", "starting_structure": "a calculated one from the Alexandria database"}, "values": {"band_gap_eV": 2.15, "gap_type": "indirect", "valence_top_at": "zone-boundary point k = (0.5, 0.5, 0.5)", "conduction_bottom_at": "Γ", "least_direct_gap_eV": 2.21, "least_direct_gap_at": "Γ", "band_gap_with_spin_orbit_eV": null}, "ground_state": {"method": "r²SCAN", "program": "dft", "energy_above_hull_meV_per_atom": 0, "band_gap_eV": 0.41, "band_gap_with_spin_orbit_eV": 0.21, "magnetic_order": "ferrimagnetic"}, "notes_on_the_results": {"notes": ["Both edges belong to the majority spin.", "The remaining notes are on the crystal's structure and ground state.", "The crystal's relaxation began in space group Im-3m with 20 atoms in the primitive cell, and didn't keep that symmetry.", "The ground state's moments on plutonium are the spins alone, without the orbital moments that spin–orbit coupling brings. The real moments on plutonium, and their order, may be quite different, or they may vanish."]}, "run_times": {"this_property": ["HSE06 single point with band energies, 2 runs (20 atoms, 3×3×3 k-mesh, bands at 6 k-points, spin-polarised): 5.2 to 6.5 min each on 16 vCPUs (Intel Xeon).", "PBEsol+U single point, 2 runs (20 atoms, 2×2×2 k-mesh, spin-polarised): 15 to 26 s each on 4 vCPUs (Intel Xeon).", "PBEsol+U search for the lowest filling of the orbitals (20 atoms, 2×2×2 k-mesh, spin-polarised, light settings): 1.7 min on 4 vCPUs (Intel Xeon).", "Together these used 3.3 vCPU-hours."]}}